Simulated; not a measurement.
{"material": "ScCu on AlN(0001)", "family": "contacts to nitride semiconductors", "design": {"semiconductor": "AlN", "face": "(0001)", "contact": "ScCu"}, "name": "ScCu on AlN(0001)", "semiconductor": "AlN", "semiconductor_face": "(0001)", "contact": "ScCu", "contact_structure": "relaxed from COD 1523972", "contact_space_group": "Pm-3m", "spin": "none, so any magnetic order is left out", "terminating_element": null, "segregated_element": null, "method": "Periodic cells of alternating semiconductor and contact, each with two interfaces and its own orientation of the contact, which takes the strain. The learned potential PET-MAD chose each cell's endings and arrangement. Our DFT code then relaxed all but the semiconductor's middle in r²SCAN (PAW, 480 eV). A barrier joins r²SCAN's Fermi level to the bulk's HSE06 band edges through the electrostatic potential in that middle, with spin–orbit coupling in the valence edge. It is the named face's, and the interface energy is the mean of that face's and the opposite one's. The interface energy is against the bulk semiconductor and the strained contact, whose strain energy is the learned potential's, at the chemical potentials given, which are in the middle of any range that is left free, and against the pure element for any added atoms. That with no reservoir has each cell at the potentials that favour it least, of those that the two crystals allow. A relaxation has settled once its forces are under 0.12 eV/Å and the next step promises under 0.03 eV, or once they are under 0.35 eV/Å and two steps have gained under 0.03 eV.", "check_against_measurements": {"summary": "This method failed its comparison with measurements on such contacts. Against published electron barriers of 13 contacts on GaN and AlN, it was 1.16 eV off (root mean square), though studies of n-type and p-type layers differ by more than that among themselves. Within one study, the difference between two contacts was 1.00 eV off, which is worse than the 0.42 eV of predicting none. AlGaN₂, BN, most compounds and interface energies are unchecked. That comparison came before the search was made to favour stoichiometric faces, and a rerun of most of its cases was still worse than predicting none. The calculated gaps of GaN and AlN are 3.15 and 5.61 eV, against a measured 3.43 (Liu et al., MRS Proceedings) and 6.02 (Physical Review B 82, 075208, 2010). So these values are this method's, and aren't known to be a real contact's.", "properties": {}}, "notes": ["on this polar face the barrier is rough, as the potential's slope in the semiconductor's middle is followed in a straight line to the face", "every interface is clean and at 0 K; the search lets the outer 3 to 4 Å of each crystal mix, which for a reactive metal can take up most or all of the contact, as that may be only 11 Å thick", "the search is short and can miss the lowest arrangement, and the barriers have no image lowering or band bending", "the k-mesh is shifted to leave out the zone's centre, so states at a band's very edge aren't sampled; a negative barrier means that the Fermi level lies in the band, and its size is rough", "VASP supplied the band edges' small steps from the k-mesh to the true extrema, and the spin–orbit shift", "in choosing the cells, any more or less N than a stoichiometric face has was priced at whichever end of the semiconductor's range of chemical potentials favours it least", "the search could add or remove outer atoms, so the element that meets the contact needn't be the one that usually ends this face"], "caution": "Some of these results are doubtful; see the notes after them.", "electron_barrier_eV": 3.01, "hole_barrier_eV": 2.6, "hse06_band_gap_eV": 5.61, "interface_energy_J_per_m2": 1.18, "interface_energy_with_no_reservoir_J_per_m2": 1.45, "values_are": "means over the cells", "cells_without_a_result": 0, "barrier_standard_error_eV": 0.14, "barrier_standard_error_is": "from the 0.27 eV by which such a contact's cells usually scatter", "chemical_potentials_against_the_elements_eV": {"Al": -1.63, "N": -1.63, "Sc": -0.29, "Cu": -0.29}, "cells": [{"contact_face": "(111)", "contact_strains_percent": [1.8, 1.8], "area_angstrom2": 75.2, "formula": "Al79Cu24N81Sc30", "electron_barrier_eV": 3.14, "hole_barrier_eV": 2.47, "interface_energy_J_per_m2": 1.03, "rough_electron_barrier_at_the_opposite_face_eV": 1.65, "k_mesh": [4, 4, 1], "largest_force_eV_per_angstrom": 0.098, "relaxation_settled": true, "thickest_mixed_layer_angstrom": 2.2, "contact_atoms": 54, "contact_atoms_over_3.6_angstrom_from_the_semiconductors": 35, "structure_from_the_learned_potential": {"lattice_angstrom": [[9.318, 0.0, 0.0], [-4.659, 8.069, 0.0], [2.744, 0.218, 35.482]], "species": ["Cu", "Cu", "Sc", "Sc", "Sc", "Sc", "Cu", "Cu", "Cu", "Cu", "Cu", "Cu", "Sc", "Sc", "Sc", "Sc", "Sc", "Sc", "N", "N", "N", "N", "N", "N", "N", "N", "N", "Al", "Al", "Al", "Al", "Al", "Al", "Al", "Al", "Al", "N", "N", "N", "N", "N", "N", "N", "N", "N", "Al", "Al", "Al", "Al", "Al", "Al", "Al", "Al", "Al", "N", "N", "N", "N", "N", "N", "N", "N", "N", "Al", "Al", "Al", "Al", "Al", "Al", "Al", "Al", "Al", "N", "N", "N", "N", "N", "N", "N", "N", "N", "Al", "Al", "Al", "Al", "Al", "Al", "Al", "Al", "Al", "N", "N", "N", "N", "N", "N", "N", "N", "N", "Al", "Al", "Al", "Al", "Al", "Al", "Al", "Al", "Al", "N", "N", "N", "N", "N", "N", "N", "N", "N", "Al", "Al", "Al", "Al", "Al", "Al", "Al", "Al", "Al", "N", "N", "N", "N", "N", "N", "N", "N", "N", "Al", "Al", "Al", "Al", "Al", "Al", "Al", "Al", "Al", "N", "N", "N", "N", "N", "N", "N", "N", "N", "Al", "Al", "Al", "Al", "Al", "Al", "Al", "Al", "Al", "N", "N", "N", "N", "N", "N", "N", "N", "N", "Al", "Al", "Al", "Al", "Al", "Al", "Sc", "Sc", "Sc", "Sc", "Cu", "Al", "Cu", "Cu", "Cu", "Sc", "Sc", "Sc", "Sc", "Cu", "Cu", "Cu", "Cu", "Sc", "Sc", "Sc", "Sc", "Cu", "Cu", "Cu", "Cu", "Sc", "Sc", "Sc", "Sc", "Cu", "Cu", "Cu", "Cu", "Sc", "Sc", "Sc", "Sc"], "cartesian_positions_angstrom": [[1.56, 5.963, -15.142], [-3.093, 6.224, -15.334], [3.968, 4.689, -14.648], [-0.85, 4.651, -14.749], [6.222, 0.57, -14.617], [1.544, 0.724, -14.248], [-0.778, 2.017, -14.361], [3.881, 2.026, -14.353], [1.548, 3.622, -13.861], [-0.781, 7.1, -13.774], [3.899, 7.128, -13.742], [6.211, 3.162, -13.605], [-3.092, 5.771, -12.526], [1.56, 6.21, -12.316], [4.477, 0.795, -11.893], [7.947, 0.802, -11.877], [3.193, 3.603, -11.822], [-0.092, 3.612, -11.834], [1.553, 8.059, -10.466], [4.59, 2.66, -10.367], [-1.484, 2.66, -10.368], [0.034, 5.309, -10.356], [-3.105, 5.431, -10.366], [3.07, 5.309, -10.352], [1.553, 2.754, -10.318], [3.168, 0.04, -10.298], [9.254, 0.042, -10.292], [-3.106, 7.234, -9.74], [6.211, 1.838, -9.715], [-1.598, 4.513, -9.686], [4.705, 4.515, -9.687], [-0.016, 7.101, -9.676], [3.121, 7.1, -9.673], [3.048, 1.782, -9.59], [0.06, 1.784, -9.589], [1.552, 4.49, -9.563], [6.212, 1.791, -7.841], [-3.106, 7.185, -7.83], [-1.559, 4.483, -7.814], [4.665, 4.483, -7.815], [0.009, 7.156, -7.809], [3.097, 7.156, -7.807], [3.094, 1.8, -7.746], [0.011, 1.801, -7.745], [1.552, 4.482, -7.723], [-3.106, 5.396, -7.184], [1.552, 8.065, -7.182], [4.66, 8.058, -7.173], [-1.555, 8.058, -7.173], [7.758, 2.692, -7.17], [4.664, 2.692, -7.171], [-0.011, 5.376, -7.147], [3.116, 5.376, -7.147], [1.553, 2.692, -7.11], [-0.001, -0.005, -5.292], [-1.56, 2.69, -5.294], [-3.106, 5.381, -5.301], [3.107, -0.005, -5.292], [1.553, 2.688, -5.253], [-0.006, 5.379, -5.278], [6.211, 0.0, -5.301], [4.665, 2.691, -5.294], [3.112, 5.379, -5.278], [3.106, 7.174, -4.668], [6.211, 1.791, -4.668], [4.664, 4.483, -4.667], [-3.106, 7.172, -4.67], [-0.006, 1.789, -4.666], [-1.559, 4.483, -4.667], [-0.001, 7.174, -4.668], [3.112, 1.789, -4.666], [1.553, 4.485, -4.661], [3.106, 7.173, -2.781], [6.212, 1.793, -2.781], [4.659, 4.483, -2.781], [-3.106, 7.173, -2.781], [0.0, 1.793, -2.781], [-1.553, 4.483, -2.781], [0.0, 7.173, -2.781], [3.106, 1.793, -2.781], [1.553, 4.483, -2.781], [0.0, 0.0, -2.193], [-1.553, 2.69, -2.193], [-3.106, 5.38, -2.193], [3.106, 0.0, -2.193], [1.553, 2.69, -2.193], [0.0, 5.38, -2.193], [6.212, 0.0, -2.193], [4.659, 2.69, -2.193], [3.106, 5.38, -2.193], [0.0, 0.0, -0.294], [-1.553, 2.69, -0.294], [-3.106, 5.38, -0.294], [3.106, 0.0, -0.294], [1.553, 2.69, -0.294], [0.0, 5.38, -0.294], [6.212, 0.0, -0.294], [4.659, 2.69, -0.294], [3.106, 5.38, -0.294], [3.106, 7.173, 0.294], [6.212, 1.793, 0.294], [4.659, 4.483, 0.294], [-3.106, 7.173, 0.294], [0.0, 1.793, 0.294], [-1.553, 4.483, 0.294], [0.0, 7.173, 0.294], [3.106, 1.793, 0.294], [1.553, 4.483, 0.294], [3.106, 7.173, 2.193], [6.212, 1.793, 2.193], [4.659, 4.483, 2.193], [-3.106, 7.173, 2.193], [0.0, 1.793, 2.193], [-1.553, 4.483, 2.193], [0.0, 7.173, 2.193], [3.106, 1.793, 2.193], [1.553, 4.483, 2.193], [0.0, 0.0, 2.781], [-1.553, 2.69, 2.781], [-3.106, 5.38, 2.781], [3.106, 0.0, 2.781], [1.553, 2.69, 2.781], [0.0, 5.38, 2.781], [6.212, 0.0, 2.781], [4.659, 2.69, 2.781], [3.106, 5.38, 2.781], [-0.007, 0.004, 4.691], [-1.552, 2.688, 4.688], [-3.106, 5.381, 4.68], [3.113, 0.004, 4.69], [1.559, 2.687, 4.693], [0.006, 5.379, 4.688], [6.208, 0.002, 4.676], [4.659, 2.685, 4.689], [3.097, 5.381, 4.688], [3.09, 7.176, 5.266], [6.212, 1.785, 5.27], [4.653, 4.482, 5.246], [-3.104, 7.179, 5.246], [0.004, 1.801, 5.268], [-1.549, 4.484, 5.255], [0.008, 7.173, 5.273], [3.11, 1.793, 5.282], [1.551, 4.476, 5.275], [-3.107, 7.186, 7.145], [4.649, 4.488, 7.142], [-1.55, 4.487, 7.156], [3.076, 7.178, 7.173], [0.016, 7.168, 7.181], [6.215, 1.782, 7.18], [0.013, 1.811, 7.191], [1.552, 4.462, 7.206], [3.117, 1.794, 7.22], [9.303, -0.002, 7.697], [6.203, 5.389, 7.682], [3.105, 5.384, 7.728], [-1.541, 8.042, 7.749], [4.691, 2.71, 7.75], [7.753, 2.696, 7.74], [-0.002, 5.381, 7.759], [1.565, 2.68, 7.78], [6.196, 0.01, 7.835], [9.214, 0.041, 9.57], [6.186, 5.346, 9.556], [-1.515, 8.06, 9.634], [3.094, 5.383, 9.64], [-1.526, 2.733, 9.639], [4.676, 2.765, 9.656], [-0.009, 5.297, 9.663], [6.215, 0.002, 9.779], [1.601, 2.638, 9.866], [3.255, 1.734, 10.159], [-1.608, 4.497, 10.174], [-0.069, 1.774, 10.2], [3.098, 7.177, 10.259], [4.663, 4.533, 10.249], [1.556, 4.502, 10.268], [-3.178, 7.19, 10.448], [-0.017, 7.101, 10.684], [6.247, 1.88, 10.708], [1.706, 2.411, 12.406], [6.387, 4.934, 12.471], [4.116, 6.165, 12.64], [-0.37, 0.669, 12.517], [4.052, 0.928, 12.817], [1.704, 5.14, 12.715], [-0.725, 3.778, 13.303], [4.423, 3.462, 13.534], [1.934, 7.773, 13.596], [-2.64, 7.479, 13.709], [-0.22, 6.326, 14.288], [6.602, 2.273, 14.515], [2.247, 2.105, 14.878], [4.282, 6.403, 15.014], [-2.76, 4.934, 15.491], [-0.296, 1.032, 15.303], [1.96, 4.871, 15.322], [4.35, 0.814, 15.579], [-0.393, 3.593, 16.364], [-2.867, 7.675, 16.45], [4.214, 3.58, 16.333], [2.138, 7.548, 16.386], [4.284, 6.22, 17.57], [6.667, 2.22, 17.219], [-0.342, 6.217, 17.24], [1.948, 2.283, 17.492], [-2.616, 4.907, 18.139], [-0.358, 0.86, 18.025], [1.916, 4.951, 18.044], [4.292, 0.794, 18.284], [1.894, 7.764, 19.142], [4.423, 3.394, 19.117], [-2.612, 7.676, 19.159], [-0.449, 3.466, 19.148]]}, "structure_relaxed_in_r2scan": {"lattice_angstrom": [[9.318, 0.0, 0.0], [-4.659, 8.069, 0.0], [2.719, 0.274, 35.455]], "species": ["Cu", "Cu", "Sc", "Sc", "Sc", "Sc", "Cu", "Cu", "Cu", "Cu", "Cu", "Cu", "Sc", "Sc", "Sc", "Sc", "Sc", "Sc", "N", "N", "N", "N", "N", "N", "N", "N", "N", "Al", "Al", "Al", "Al", "Al", "Al", "Al", "Al", "Al", "N", "N", "N", "N", "N", "N", "N", "N", "N", "Al", "Al", "Al", "Al", "Al", "Al", "Al", "Al", "Al", "N", "N", "N", "N", "N", "N", "N", "N", "N", "Al", "Al", "Al", "Al", "Al", "Al", "Al", "Al", "Al", "N", "N", "N", "N", "N", "N", "N", "N", "N", "Al", "Al", "Al", "Al", "Al", "Al", "Al", "Al", "Al", "N", "N", "N", "N", "N", "N", "N", "N", "N", "Al", "Al", "Al", "Al", "Al", "Al", "Al", "Al", "Al", "N", "N", "N", "N", "N", "N", "N", "N", "N", "Al", "Al", "Al", "Al", "Al", "Al", "Al", "Al", "Al", "N", "N", "N", "N", "N", "N", "N", "N", "N", "Al", "Al", "Al", "Al", "Al", "Al", "Al", "Al", "Al", "N", "N", "N", "N", "N", "N", "N", "N", "N", "Al", "Al", "Al", "Al", "Al", "Al", "Al", "Al", "Al", "N", "N", "N", "N", "N", "N", "N", "N", "N", "Al", "Al", "Al", "Al", "Al", "Al", "Sc", "Sc", "Sc", "Sc", "Cu", "Al", "Cu", "Cu", "Cu", "Sc", "Sc", "Sc", "Sc", "Cu", "Cu", "Cu", "Cu", "Sc", "Sc", "Sc", "Sc", "Cu", "Cu", "Cu", "Cu", "Sc", "Sc", "Sc", "Sc", "Cu", "Cu", "Cu", "Cu", "Sc", "Sc", "Sc", "Sc"], "cartesian_positions_angstrom": [[1.552, 5.903, -15.061], [-3.085, 6.174, -15.272], [3.98, 4.661, -14.639], [-0.85, 4.609, -14.732], [6.23, 0.522, -14.573], [1.556, 0.687, -14.236], [-0.762, 1.995, -14.338], [3.876, 2.02, -14.314], [1.564, 3.534, -13.816], [-0.777, 7.032, -13.733], [3.943, 7.074, -13.694], [6.226, 3.12, -13.561], [-3.076, 5.751, -12.518], [1.561, 6.204, -12.257], [4.471, 0.777, -11.939], [7.953, 0.808, -11.934], [3.216, 3.625, -11.825], [-0.095, 3.636, -11.836], [1.549, 8.052, -10.405], [4.589, 2.669, -10.312], [-1.484, 2.668, -10.318], [0.034, 5.316, -10.293], [-3.104, 5.43, -10.333], [3.072, 5.318, -10.291], [1.553, 2.742, -10.259], [3.168, 0.039, -10.253], [9.252, 0.042, -10.253], [-3.108, 7.24, -9.749], [6.21, 1.83, -9.716], [-1.596, 4.517, -9.676], [4.705, 4.521, -9.674], [-0.015, 7.112, -9.666], [3.119, 7.115, -9.667], [3.053, 1.782, -9.59], [0.053, 1.785, -9.59], [1.554, 4.484, -9.563], [6.212, 1.792, -7.813], [-3.107, 7.184, -7.801], [-1.561, 4.485, -7.781], [4.669, 4.487, -7.779], [0.009, 7.159, -7.773], [3.097, 7.159, -7.774], [3.097, 1.798, -7.719], [0.009, 1.8, -7.72], [1.552, 4.482, -7.696], [-3.105, 5.4, -7.182], [1.553, 8.068, -7.183], [4.66, 8.06, -7.18], [-1.555, 8.059, -7.179], [7.758, 2.692, -7.176], [4.665, 2.692, -7.178], [-0.009, 5.377, -7.151], [3.115, 5.377, -7.153], [1.553, 2.691, -7.118], [0.0, -0.004, -5.276], [-1.561, 2.692, -5.279], [-3.106, 5.382, -5.281], [3.106, -0.004, -5.276], [1.553, 2.687, -5.24], [-0.004, 5.38, -5.262], [6.211, 0.001, -5.284], [4.667, 2.692, -5.28], [3.11, 5.381, -5.264], [3.107, 7.175, -4.678], [6.212, 1.791, -4.677], [4.662, 4.483, -4.676], [-3.106, 7.172, -4.678], [-0.006, 1.79, -4.677], [-1.557, 4.484, -4.676], [-0.001, 7.174, -4.677], [3.112, 1.791, -4.678], [1.554, 4.484, -4.671], [3.106, 7.173, -2.781], [6.212, 1.793, -2.781], [4.659, 4.483, -2.781], [-3.106, 7.173, -2.781], [0.0, 1.793, -2.781], [-1.553, 4.483, -2.781], [0.0, 7.173, -2.781], [3.106, 1.793, -2.781], [1.553, 4.483, -2.781], [0.0, 0.0, -2.193], [-1.553, 2.69, -2.193], [-3.106, 5.38, -2.193], [3.106, 0.0, -2.193], [1.553, 2.69, -2.193], [0.0, 5.38, -2.193], [6.212, 0.0, -2.193], [4.659, 2.69, -2.193], [3.106, 5.38, -2.193], [0.0, 0.0, -0.294], [-1.553, 2.69, -0.294], [-3.106, 5.38, -0.294], [3.106, 0.0, -0.294], [1.553, 2.69, -0.294], [0.0, 5.38, -0.294], [6.212, 0.0, -0.294], [4.659, 2.69, -0.294], [3.106, 5.38, -0.294], [3.106, 7.173, 0.294], [6.212, 1.793, 0.294], [4.659, 4.483, 0.294], [-3.106, 7.173, 0.294], [0.0, 1.793, 0.294], [-1.553, 4.483, 0.294], [0.0, 7.173, 0.294], [3.106, 1.793, 0.294], [1.553, 4.483, 0.294], [3.106, 7.173, 2.193], [6.212, 1.793, 2.193], [4.659, 4.483, 2.193], [-3.106, 7.173, 2.193], [0.0, 1.793, 2.193], [-1.553, 4.483, 2.193], [0.0, 7.173, 2.193], [3.106, 1.793, 2.193], [1.553, 4.483, 2.193], [0.0, 0.0, 2.781], [-1.553, 2.69, 2.781], [-3.106, 5.38, 2.781], [3.106, 0.0, 2.781], [1.553, 2.69, 2.781], [0.0, 5.38, 2.781], [6.212, 0.0, 2.781], [4.659, 2.69, 2.781], [3.106, 5.38, 2.781], [-0.006, 0.005, 4.68], [-1.553, 2.686, 4.676], [-3.106, 5.378, 4.668], [3.111, 0.003, 4.677], [1.559, 2.686, 4.679], [0.008, 5.378, 4.677], [6.209, -0.0, 4.668], [4.66, 2.686, 4.677], [3.096, 5.379, 4.675], [3.092, 7.174, 5.275], [6.214, 1.785, 5.281], [4.653, 4.483, 5.258], [-3.104, 7.175, 5.257], [0.005, 1.802, 5.281], [-1.548, 4.482, 5.264], [0.008, 7.172, 5.282], [3.109, 1.793, 5.289], [1.552, 4.472, 5.29], [-3.106, 7.182, 7.139], [4.651, 4.484, 7.14], [-1.551, 4.484, 7.147], [3.076, 7.174, 7.167], [0.015, 7.164, 7.173], [6.219, 1.785, 7.176], [0.015, 1.81, 7.186], [1.553, 4.459, 7.202], [3.112, 1.793, 7.199], [9.303, -0.004, 7.714], [6.207, 5.384, 7.71], [3.107, 5.38, 7.752], [-1.542, 8.045, 7.763], [4.683, 2.703, 7.765], [7.759, 2.698, 7.771], [-0.006, 5.375, 7.781], [1.568, 2.675, 7.823], [6.196, 0.008, 7.843], [9.212, 0.031, 9.568], [6.188, 5.338, 9.564], [-1.517, 8.061, 9.627], [3.098, 5.378, 9.649], [-1.513, 2.734, 9.655], [4.664, 2.758, 9.646], [-0.01, 5.298, 9.662], [6.221, 0.004, 9.762], [1.604, 2.632, 9.854], [3.259, 1.723, 10.224], [-1.606, 4.5, 10.25], [-0.062, 1.762, 10.242], [3.094, 7.17, 10.272], [4.666, 4.52, 10.272], [1.55, 4.498, 10.308], [-3.177, 7.194, 10.46], [-0.01, 7.101, 10.673], [6.237, 1.887, 10.691], [1.7, 2.432, 12.419], [6.358, 4.953, 12.495], [4.113, 6.198, 12.669], [-0.37, 0.707, 12.56], [4.03, 0.972, 12.795], [1.686, 5.16, 12.715], [-0.735, 3.841, 13.333], [4.403, 3.476, 13.555], [1.924, 7.778, 13.619], [-2.652, 7.526, 13.715], [-0.226, 6.367, 14.267], [6.622, 2.297, 14.512], [2.236, 2.128, 14.888], [4.244, 6.447, 15.043], [-2.787, 4.958, 15.486], [-0.306, 1.056, 15.348], [1.944, 4.9, 15.327], [4.343, 0.856, 15.555], [-0.417, 3.61, 16.398], [-2.874, 7.708, 16.482], [4.172, 3.613, 16.356], [2.136, 7.554, 16.43], [4.291, 6.253, 17.607], [6.65, 2.254, 17.242], [-0.359, 6.251, 17.223], [1.931, 2.295, 17.512], [-2.608, 4.956, 18.116], [-0.382, 0.882, 18.023], [1.912, 4.982, 18.021], [4.278, 0.809, 18.241], [1.882, 7.787, 19.158], [4.397, 3.43, 19.121], [-2.632, 7.701, 19.19], [-0.446, 3.493, 19.146]]}}, {"contact_face": "(110)", "contact_strains_percent": [5.0, -6.0], "area_angstrom2": 58.5, "formula": "Al63Cu23N63Sc25", "electron_barrier_eV": 2.99, "hole_barrier_eV": 2.62, "interface_energy_J_per_m2": 1.22, "rough_electron_barrier_at_the_opposite_face_eV": 1.65, "k_mesh": [6, 4, 1], "largest_force_eV_per_angstrom": 0.117, "relaxation_settled": true, "thickest_mixed_layer_angstrom": 3.0, "contact_atoms": 48, "contact_atoms_over_3.6_angstrom_from_the_semiconductors": 28, "structure_from_the_learned_potential": {"lattice_angstrom": [[0.0, 5.38, 0.0], [-10.871, -2.69, 0.0], [-2.478, 0.46, 37.089]], "species": ["Sc", "Sc", "Sc", "Sc", "Cu", "Cu", "Cu", "Cu", "Cu", "Cu", "Sc", "Sc", "Sc", "Sc", "Sc", "N", "N", "N", "N", "N", "N", "N", "Al", "Al", "Al", "Al", "Al", "Al", "Al", "N", "N", "N", "N", "N", "N", "N", "Al", "Al", "Al", "Al", "Al", "Al", "Al", "N", "N", "N", "N", "N", "N", "N", "Al", "Al", "Al", "Al", "Al", "Al", "Al", "N", "N", "N", "N", "N", "N", "N", "Al", "Al", "Al", "Al", "Al", "Al", "Al", "N", "N", "N", "N", "N", "N", "N", "Al", "Al", "Al", "Al", "Al", "Al", "Al", "N", "N", "N", "N", "N", "N", "N", "Al", "Al", "Al", "Al", "Al", "Al", "Al", "N", "N", "N", "N", "N", "N", "N", "Al", "Al", "Al", "Al", "Al", "Al", "Al", "N", "N", "N", "N", "N", "N", "N", "Al", "Al", "Al", "Al", "Al", "Al", "Al", "N", "N", "N", "N", "N", "N", "N", "Al", "Al", "Al", "Al", "Al", "Al", "Sc", "Cu", "Cu", "Cu", "Cu", "Sc", "Sc", "Cu", "Sc", "Al", "Sc", "Sc", "Sc", "Sc", "Cu", "Cu", "Cu", "Cu", "Sc", "Sc", "Sc", "Sc", "Cu", "Cu", "Cu", "Cu", "Sc", "Sc", "Sc", "Sc", "Cu", "Cu", "Cu", "Cu"], "cartesian_positions_angstrom": [[-10.531, 2.722, -14.96], [-4.863, 1.765, -14.756], [-7.117, -0.622, -14.767], [-1.88, 2.98, -14.796], [-7.672, 2.076, -14.761], [-9.912, -0.002, -14.594], [-4.504, 4.369, -14.052], [-2.414, 0.321, -13.95], [-8.901, -1.834, -13.115], [-0.383, 4.09, -12.917], [-8.533, 0.846, -12.264], [-0.653, 1.269, -12.114], [-6.371, 3.461, -12.014], [-2.962, 3.569, -11.972], [-4.633, 0.756, -11.924], [-4.65, 2.582, -10.418], [-6.172, -0.091, -10.408], [-7.711, 2.674, -10.376], [-3.161, -0.089, -10.375], [-1.572, 2.693, -10.343], [-9.312, 0.111, -10.314], [-0.035, 0.158, -10.258], [-7.807, -0.889, -9.705], [-9.351, 1.91, -9.687], [-1.509, 4.519, -9.68], [-6.244, 1.701, -9.661], [-3.064, 1.716, -9.652], [-4.671, -1.008, -9.62], [-10.831, -0.771, -9.581], [-7.765, -0.894, -7.823], [-6.208, 1.762, -7.805], [-1.557, 4.488, -7.803], [-9.318, 1.83, -7.801], [-3.107, 1.767, -7.796], [-4.664, -0.94, -7.78], [-10.867, -0.851, -7.738], [-7.764, 2.696, -7.176], [-0.002, 0.021, -7.165], [-9.302, 0.035, -7.16], [-3.107, -0.022, -7.156], [-6.218, -0.025, -7.159], [-1.564, 2.703, -7.15], [-4.662, 2.652, -7.151], [-9.309, 0.009, -5.285], [-6.212, -0.007, -5.289], [-7.759, 2.692, -5.296], [-3.11, -0.007, -5.287], [-4.661, 2.677, -5.284], [-0.002, 0.004, -5.287], [-1.562, 2.692, -5.28], [0.002, 1.799, -4.67], [-7.766, -0.898, -4.664], [-9.317, 1.8, -4.667], [-4.66, -0.905, -4.664], [-6.216, 1.787, -4.664], [-1.552, 4.485, -4.662], [-3.106, 1.787, -4.661], [0.0, 1.793, -2.781], [-7.765, -0.897, -2.781], [-9.318, 1.793, -2.781], [-4.659, -0.897, -2.781], [-6.212, 1.793, -2.781], [-1.553, 4.483, -2.781], [-3.106, 1.793, -2.781], [-9.318, 0.0, -2.193], [-6.212, 0.0, -2.193], [-7.765, 2.69, -2.193], [-3.106, 0.0, -2.193], [-4.659, 2.69, -2.193], [0.0, 0.0, -2.193], [-1.553, 2.69, -2.193], [-9.318, 0.0, -0.294], [-6.212, 0.0, -0.294], [-7.765, 2.69, -0.294], [-3.106, 0.0, -0.294], [-4.659, 2.69, -0.294], [0.0, 0.0, -0.294], [-1.553, 2.69, -0.294], [0.0, 1.793, 0.294], [-7.765, -0.897, 0.294], [-9.318, 1.793, 0.294], [-4.659, -0.897, 0.294], [-6.212, 1.793, 0.294], [-1.553, 4.483, 0.294], [-3.106, 1.793, 0.294], [0.0, 1.793, 2.193], [-7.765, -0.897, 2.193], [-9.318, 1.793, 2.193], [-4.659, -0.897, 2.193], [-6.212, 1.793, 2.193], [-1.553, 4.483, 2.193], [-3.106, 1.793, 2.193], [-9.318, 0.0, 2.781], [-6.212, 0.0, 2.781], [-7.765, 2.69, 2.781], [-3.106, 0.0, 2.781], [-4.659, 2.69, 2.781], [0.0, 0.0, 2.781], [-1.553, 2.69, 2.781], [-9.316, 0.001, 4.68], [-6.21, -0.001, 4.692], [-7.764, 2.689, 4.689], [-3.111, 0.002, 4.685], [-4.66, 2.692, 4.687], [0.002, 0.0, 4.69], [-1.552, 2.687, 4.693], [0.009, 1.796, 5.268], [-7.769, -0.896, 5.261], [-9.316, 1.788, 5.267], [-4.657, -0.898, 5.269], [-6.21, 1.794, 5.263], [-1.558, 4.487, 5.257], [-3.112, 1.793, 5.262], [-1.565, 4.492, 7.161], [-7.767, -0.896, 7.168], [-9.315, 1.784, 7.176], [-6.205, 1.794, 7.179], [-3.123, 1.791, 7.175], [-10.854, -0.887, 7.186], [-4.652, -0.899, 7.196], [-1.558, 2.688, 7.712], [-0.003, 5.378, 7.724], [-6.218, -0.004, 7.726], [-7.764, 2.692, 7.727], [-3.103, 0.011, 7.751], [-4.665, 2.692, 7.762], [-9.299, 0.002, 7.794], [-1.641, 2.699, 9.584], [-0.03, 5.299, 9.613], [-6.209, -0.022, 9.638], [-7.752, 2.689, 9.631], [-3.099, 0.038, 9.717], [-9.198, 0.035, 9.74], [-4.706, 2.707, 9.733], [-1.575, 4.433, 10.198], [-9.32, 1.839, 10.23], [-6.26, 1.753, 10.239], [-4.651, -0.86, 10.253], [-3.13, 1.846, 10.286], [-7.708, -0.953, 10.328], [-0.022, 1.792, 10.515], [-5.72, 0.215, 12.251], [-0.245, 4.422, 12.403], [-9.299, -2.158, 12.493], [-2.17, 2.877, 12.513], [-4.88, 2.785, 12.786], [-2.918, 0.101, 12.88], [-7.15, -1.546, 13.023], [-8.368, 0.827, 13.064], [-0.277, 1.675, 13.462], [-5.771, 0.129, 14.959], [-0.444, 4.218, 15.082], [-8.717, -1.828, 15.219], [-3.08, 2.252, 15.248], [-6.055, 2.826, 15.41], [-3.108, -0.443, 15.655], [-8.561, 0.851, 15.772], [-0.543, 1.486, 15.821], [-1.676, 0.333, 17.82], [-10.114, -0.076, 17.796], [-4.73, 3.967, 17.643], [-7.065, 1.629, 17.748], [-1.997, 3.087, 17.488], [-9.774, 2.579, 17.514], [-4.305, 1.246, 17.494], [-7.457, -1.037, 17.435], [-0.458, 4.168, 20.173], [-8.58, -1.855, 19.826], [-3.128, 2.167, 19.779], [-5.877, 0.163, 20.45], [-0.362, 1.504, 20.293], [-8.608, 0.876, 20.01], [-3.308, -0.588, 19.859], [-5.839, 2.866, 19.931]]}, "structure_relaxed_in_r2scan": {"lattice_angstrom": [[0.0, 5.38, 0.0], [-10.871, -2.69, 0.0], [-2.459, 0.45, 37.071]], "species": ["Sc", "Sc", "Sc", "Sc", "Cu", "Cu", "Cu", "Cu", "Cu", "Cu", "Sc", "Sc", "Sc", "Sc", "Sc", "N", "N", "N", "N", "N", "N", "N", "Al", "Al", "Al", "Al", "Al", "Al", "Al", "N", "N", "N", "N", "N", "N", "N", "Al", "Al", "Al", "Al", "Al", "Al", "Al", "N", "N", "N", "N", "N", "N", "N", "Al", "Al", "Al", "Al", "Al", "Al", "Al", "N", "N", "N", "N", "N", "N", "N", "Al", "Al", "Al", "Al", "Al", "Al", "Al", "N", "N", "N", "N", "N", "N", "N", "Al", "Al", "Al", "Al", "Al", "Al", "Al", "N", "N", "N", "N", "N", "N", "N", "Al", "Al", "Al", "Al", "Al", "Al", "Al", "N", "N", "N", "N", "N", "N", "N", "Al", "Al", "Al", "Al", "Al", "Al", "Al", "N", "N", "N", "N", "N", "N", "N", "Al", "Al", "Al", "Al", "Al", "Al", "Al", "N", "N", "N", "N", "N", "N", "N", "Al", "Al", "Al", "Al", "Al", "Al", "Sc", "Cu", "Cu", "Cu", "Cu", "Sc", "Sc", "Cu", "Sc", "Al", "Sc", "Sc", "Sc", "Sc", "Cu", "Cu", "Cu", "Cu", "Sc", "Sc", "Sc", "Sc", "Cu", "Cu", "Cu", "Cu", "Sc", "Sc", "Sc", "Sc", "Cu", "Cu", "Cu", "Cu"], "cartesian_positions_angstrom": [[-10.576, 2.712, -14.913], [-4.908, 1.762, -14.752], [-7.154, -0.617, -14.74], [-1.917, 2.944, -14.771], [-7.7, 2.06, -14.728], [-9.941, -0.014, -14.553], [-4.531, 4.363, -14.076], [-2.437, 0.318, -13.907], [-8.918, -1.862, -13.088], [-0.414, 4.072, -12.889], [-8.578, 0.84, -12.274], [-0.656, 1.267, -12.101], [-6.347, 3.456, -12.048], [-3.014, 3.576, -11.993], [-4.635, 0.74, -11.966], [-4.644, 2.583, -10.367], [-6.177, -0.078, -10.341], [-7.712, 2.678, -10.332], [-3.15, -0.083, -10.31], [-1.568, 2.687, -10.302], [-9.316, 0.109, -10.273], [-0.037, 0.152, -10.194], [-7.801, -0.884, -9.718], [-9.349, 1.91, -9.692], [-1.516, 4.512, -9.686], [-6.238, 1.71, -9.668], [-3.067, 1.715, -9.658], [-4.672, -1.001, -9.644], [-10.835, -0.776, -9.573], [-7.767, -0.892, -7.798], [-6.207, 1.769, -7.779], [-1.555, 4.484, -7.771], [-9.316, 1.828, -7.773], [-3.104, 1.771, -7.77], [-4.662, -0.936, -7.765], [-10.864, -0.85, -7.707], [-7.763, 2.699, -7.188], [-0.001, 0.021, -7.182], [-9.299, 0.036, -7.17], [-3.106, -0.022, -7.172], [-6.216, -0.022, -7.179], [-1.561, 2.703, -7.158], [-4.658, 2.657, -7.165], [-9.306, 0.011, -5.272], [-6.209, -0.005, -5.283], [-7.757, 2.694, -5.285], [-3.109, -0.004, -5.278], [-4.66, 2.68, -5.276], [-0.002, 0.004, -5.278], [-1.561, 2.692, -5.266], [0.004, 1.799, -4.683], [-7.763, -0.896, -4.676], [-9.316, 1.802, -4.68], [-4.659, -0.903, -4.677], [-6.214, 1.788, -4.677], [-1.552, 4.486, -4.675], [-3.106, 1.788, -4.672], [0.0, 1.793, -2.781], [-7.765, -0.897, -2.781], [-9.318, 1.793, -2.781], [-4.659, -0.897, -2.781], [-6.212, 1.793, -2.781], [-1.553, 4.483, -2.781], [-3.106, 1.793, -2.781], [-9.318, 0.0, -2.193], [-6.212, 0.0, -2.193], [-7.765, 2.69, -2.193], [-3.106, 0.0, -2.193], [-4.659, 2.69, -2.193], [0.0, 0.0, -2.193], [-1.553, 2.69, -2.193], [-9.318, 0.0, -0.294], [-6.212, 0.0, -0.294], [-7.765, 2.69, -0.294], [-3.106, 0.0, -0.294], [-4.659, 2.69, -0.294], [0.0, 0.0, -0.294], [-1.553, 2.69, -0.294], [0.0, 1.793, 0.294], [-7.765, -0.897, 0.294], [-9.318, 1.793, 0.294], [-4.659, -0.897, 0.294], [-6.212, 1.793, 0.294], [-1.553, 4.483, 0.294], [-3.106, 1.793, 0.294], [0.0, 1.793, 2.193], [-7.765, -0.897, 2.193], [-9.318, 1.793, 2.193], [-4.659, -0.897, 2.193], [-6.212, 1.793, 2.193], [-1.553, 4.483, 2.193], [-3.106, 1.793, 2.193], [-9.318, 0.0, 2.781], [-6.212, 0.0, 2.781], [-7.765, 2.69, 2.781], [-3.106, 0.0, 2.781], [-4.659, 2.69, 2.781], [0.0, 0.0, 2.781], [-1.553, 2.69, 2.781], [-9.313, 0.002, 4.67], [-6.208, 0.002, 4.682], [-7.762, 2.69, 4.678], [-3.108, 0.003, 4.672], [-4.66, 2.696, 4.675], [0.005, 0.004, 4.678], [-1.552, 2.689, 4.68], [0.011, 1.799, 5.276], [-7.766, -0.894, 5.274], [-9.314, 1.789, 5.276], [-4.654, -0.895, 5.279], [-6.208, 1.797, 5.276], [-1.554, 4.488, 5.262], [-3.112, 1.795, 5.27], [-1.562, 4.492, 7.147], [-7.761, -0.895, 7.167], [-9.31, 1.788, 7.172], [-6.205, 1.797, 7.174], [-3.123, 1.8, 7.165], [-10.852, -0.887, 7.176], [-4.647, -0.894, 7.184], [-1.555, 2.692, 7.731], [-0.004, 5.377, 7.741], [-6.21, -0.001, 7.757], [-7.762, 2.694, 7.763], [-3.094, 0.017, 7.771], [-4.665, 2.699, 7.793], [-9.296, 0.003, 7.812], [-1.634, 2.703, 9.585], [-0.028, 5.302, 9.606], [-6.194, -0.013, 9.646], [-7.756, 2.688, 9.655], [-3.084, 0.048, 9.694], [-9.202, 0.028, 9.733], [-4.7, 2.721, 9.731], [-1.576, 4.434, 10.251], [-9.333, 1.835, 10.28], [-6.246, 1.759, 10.283], [-4.625, -0.843, 10.294], [-3.13, 1.85, 10.321], [-7.695, -0.944, 10.357], [-0.029, 1.789, 10.522], [-5.711, 0.21, 12.284], [-0.248, 4.398, 12.451], [-9.311, -2.17, 12.518], [-2.188, 2.862, 12.538], [-4.876, 2.793, 12.809], [-2.912, 0.093, 12.923], [-7.157, -1.551, 13.035], [-8.408, 0.79, 13.092], [-0.312, 1.649, 13.49], [-5.797, 0.116, 15.008], [-0.469, 4.196, 15.153], [-8.737, -1.854, 15.243], [-3.112, 2.208, 15.301], [-6.092, 2.811, 15.418], [-3.121, -0.472, 15.705], [-8.595, 0.826, 15.798], [-0.539, 1.476, 15.874], [-1.703, 0.313, 17.852], [-10.133, -0.082, 17.84], [-4.76, 3.931, 17.655], [-7.092, 1.6, 17.771], [-2.025, 3.065, 17.52], [-9.787, 2.574, 17.532], [-4.332, 1.211, 17.527], [-7.481, -1.066, 17.436], [-0.488, 4.157, 20.202], [-8.579, -1.846, 19.836], [-3.151, 2.13, 19.804], [-5.89, 0.149, 20.468], [-0.371, 1.498, 20.333], [-8.637, 0.888, 20.035], [-3.335, -0.64, 19.877], [-5.842, 2.859, 19.937]]}}, {"contact_face": "(111)", "contact_strains_percent": [3.6, 3.6], "area_angstrom2": 58.5, "formula": "Al62Cu21N63Sc25", "electron_barrier_eV": 3.08, "hole_barrier_eV": 2.53, "interface_energy_J_per_m2": 1.17, "rough_electron_barrier_at_the_opposite_face_eV": 1.61, "k_mesh": [4, 4, 1], "largest_force_eV_per_angstrom": 0.07, "relaxation_settled": true, "thickest_mixed_layer_angstrom": 2.0, "contact_atoms": 46, "contact_atoms_over_3.6_angstrom_from_the_semiconductors": 29, "structure_from_the_learned_potential": {"lattice_angstrom": [[-1.553, 8.069, 0.0], [-6.212, -5.38, 0.0], [-2.705, -4.553, 37.063]], "species": ["Cu", "Cu", "Sc", "Sc", "Sc", "Cu", "Cu", "Cu", "Cu", "Sc", "Sc", "Sc", "Sc", "Sc", "N", "N", "N", "N", "N", "N", "N", "Al", "Al", "Al", "Al", "Al", "Al", "Al", "N", "N", "N", "N", "N", "N", "N", "Al", "Al", "Al", "Al", "Al", "Al", "Al", "N", "N", "N", "N", "N", "N", "N", "Al", "Al", "Al", "Al", "Al", "Al", "Al", "N", "N", "N", "N", "N", "N", "N", "Al", "Al", "Al", "Al", "Al", "Al", "Al", "N", "N", "N", "N", "N", "N", "N", "Al", "Al", "Al", "Al", "Al", "Al", "Al", "N", "N", "N", "N", "N", "N", "N", "Al", "Al", "Al", "Al", "Al", "Al", "Al", "N", "N", "N", "N", "N", "N", "N", "Al", "Al", "Al", "Al", "Al", "Al", "Al", "N", "N", "N", "N", "N", "N", "N", "Al", "Al", "Al", "Al", "Al", "Al", "Al", "N", "N", "N", "N", "N", "N", "N", "Al", "Al", "Al", "Al", "Al", "Sc", "Sc", "Al", "Cu", "Cu", "Cu", "Sc", "Sc", "Sc", "Cu", "Cu", "Cu", "Sc", "Sc", "Sc", "Cu", "Cu", "Cu", "Sc", "Sc", "Sc", "Cu", "Cu", "Cu", "Sc", "Sc", "Sc", "Cu", "Cu", "Cu", "Sc", "Sc", "Sc"], "cartesian_positions_angstrom": [[-4.674, -2.704, -15.326], [-1.544, 6.228, -15.243], [-0.446, 0.857, -14.66], [-3.681, 4.516, -14.638], [-5.205, -0.091, -14.582], [-3.102, 1.78, -14.019], [-5.733, 2.699, -13.68], [-0.997, 3.552, -13.657], [-2.602, -0.971, -13.668], [-4.663, -2.719, -12.554], [-1.544, 6.268, -12.374], [-4.65, 0.891, -11.812], [-1.543, 0.898, -11.831], [-3.115, 3.588, -11.819], [-6.165, 0.101, -10.368], [-3.042, 5.284, -10.366], [-0.113, -0.012, -10.37], [-4.659, -2.695, -10.346], [-4.603, 2.668, -10.331], [-3.117, 0.057, -10.333], [-1.597, 2.65, -10.335], [-6.265, 1.881, -9.68], [-4.654, -0.92, -9.677], [-1.449, 4.482, -9.68], [-1.605, -0.988, -9.683], [-4.678, 4.486, -9.673], [-6.198, -3.575, -9.677], [-3.103, 1.792, -9.515], [-4.659, -0.896, -7.806], [-6.222, 1.819, -7.807], [-1.524, 4.477, -7.807], [-4.657, 4.482, -7.804], [-1.571, -0.92, -7.809], [-6.213, -3.589, -7.806], [-3.106, 1.792, -7.696], [-0.02, -0.003, -7.174], [-3.094, 5.363, -7.174], [-6.204, 0.017, -7.174], [-4.66, -2.691, -7.168], [-3.108, -0.021, -7.143], [-4.675, 2.7, -7.142], [-1.535, 2.697, -7.142], [-4.659, -2.691, -5.292], [-6.209, 0.006, -5.295], [-3.107, -0.009, -5.275], [-4.666, 2.693, -5.275], [-0.008, -0.002, -5.295], [-1.546, 2.692, -5.275], [-3.102, 5.373, -5.295], [-6.21, -3.589, -4.664], [-1.548, 4.485, -4.665], [-4.662, -0.898, -4.664], [-6.218, 1.796, -4.665], [-1.553, -0.903, -4.665], [-3.106, 1.792, -4.668], [-4.658, 4.486, -4.664], [-6.212, -3.586, -2.781], [-1.553, 4.483, -2.781], [-4.659, -0.897, -2.781], [-6.212, 1.793, -2.781], [-1.553, -0.897, -2.781], [-3.106, 1.793, -2.781], [-4.659, 4.483, -2.781], [-4.659, -2.69, -2.193], [-6.212, 0.0, -2.193], [-3.106, 0.0, -2.193], [-4.659, 2.69, -2.193], [0.0, 0.0, -2.193], [-1.553, 2.69, -2.193], [-3.106, 5.38, -2.193], [-4.659, -2.69, -0.294], [-6.212, 0.0, -0.294], [-3.106, 0.0, -0.294], [-4.659, 2.69, -0.294], [0.0, 0.0, -0.294], [-1.553, 2.69, -0.294], [-3.106, 5.38, -0.294], [-6.212, -3.586, 0.294], [-1.553, 4.483, 0.294], [-4.659, -0.897, 0.294], [-6.212, 1.793, 0.294], [-1.553, -0.897, 0.294], [-3.106, 1.793, 0.294], [-4.659, 4.483, 0.294], [-6.212, -3.586, 2.193], [-1.553, 4.483, 2.193], [-4.659, -0.897, 2.193], [-6.212, 1.793, 2.193], [-1.553, -0.897, 2.193], [-3.106, 1.793, 2.193], [-4.659, 4.483, 2.193], [-4.659, -2.69, 2.781], [-6.212, 0.0, 2.781], [-3.106, 0.0, 2.781], [-4.659, 2.69, 2.781], [0.0, 0.0, 2.781], [-1.553, 2.69, 2.781], [-3.106, 5.38, 2.781], [-4.652, -2.691, 4.682], [-6.214, -0.001, 4.688], [-3.11, -0.001, 4.687], [-4.66, 2.697, 4.683], [0.001, -0.003, 4.689], [-1.551, 2.696, 4.691], [-3.108, 5.374, 4.684], [-6.204, -3.583, 5.256], [-1.557, 4.492, 5.279], [-4.665, -0.903, 5.267], [-6.204, 1.792, 5.265], [-1.556, -0.906, 5.257], [-3.111, 1.798, 5.256], [-4.657, 4.486, 5.283], [-6.198, -3.586, 7.156], [-3.114, 1.804, 7.155], [-1.56, -0.912, 7.158], [-6.196, 1.792, 7.174], [-4.666, -0.91, 7.175], [-4.658, 4.49, 7.206], [-1.558, 4.5, 7.205], [-1.557, 8.06, 7.686], [-3.109, 0.003, 7.699], [-1.548, 2.685, 7.711], [-6.199, 0.004, 7.766], [-4.654, 2.702, 7.775], [-4.662, -2.693, 7.79], [-3.117, 5.387, 7.82], [-1.561, 8.038, 9.576], [-1.55, 2.595, 9.585], [-3.105, 0.012, 9.587], [-4.654, 2.663, 9.704], [-6.116, 0.054, 9.692], [-4.75, -2.658, 9.725], [-3.129, 5.45, 9.754], [-3.094, 1.777, 10.206], [-6.247, -3.669, 10.222], [-6.238, 1.824, 10.21], [-1.578, -0.822, 10.254], [-4.601, -0.867, 10.267], [-1.501, 4.434, 10.472], [-4.71, 4.491, 10.726], [-1.647, 1.069, 12.515], [-7.021, 2.887, 12.478], [-3.42, -0.876, 12.591], [-2.649, 3.359, 12.679], [-4.611, 1.576, 13.174], [-5.604, -2.504, 13.224], [-2.63, 6.13, 13.384], [-4.742, 4.32, 14.018], [-6.419, -0.142, 14.473], [-1.716, 0.505, 14.748], [-2.18, 3.334, 15.219], [-3.757, -1.012, 15.303], [-6.871, 2.704, 15.214], [-5.84, -2.724, 16.088], [-2.664, 6.257, 16.135], [-4.296, 1.665, 16.056], [-4.744, 4.366, 16.965], [-6.371, -0.092, 17.065], [-1.667, 0.805, 17.27], [-2.225, 3.534, 17.998], [-3.729, -1.037, 18.046], [-6.824, 2.547, 17.997], [-5.759, -2.777, 18.874], [-2.726, 6.136, 18.962], [-4.298, 1.701, 18.921], [-4.761, 4.378, 19.674], [-6.355, -0.076, 19.734], [-1.727, 0.719, 19.854], [-2.117, 3.395, 20.702], [-3.817, -1.004, 20.739], [-6.859, 2.662, 20.712]]}, "structure_relaxed_in_r2scan": {"lattice_angstrom": [[-1.553, 8.069, 0.0], [-6.212, -5.38, 0.0], [-2.765, -4.562, 37.036]], "species": ["Cu", "Cu", "Sc", "Sc", "Sc", "Cu", "Cu", "Cu", "Cu", "Sc", "Sc", "Sc", "Sc", "Sc", "N", "N", "N", "N", "N", "N", "N", "Al", "Al", "Al", "Al", "Al", "Al", "Al", "N", "N", "N", "N", "N", "N", "N", "Al", "Al", "Al", "Al", "Al", "Al", "Al", "N", "N", "N", "N", "N", "N", "N", "Al", "Al", "Al", "Al", "Al", "Al", "Al", "N", "N", "N", "N", "N", "N", "N", "Al", "Al", "Al", "Al", "Al", "Al", "Al", "N", "N", "N", "N", "N", "N", "N", "Al", "Al", "Al", "Al", "Al", "Al", "Al", "N", "N", "N", "N", "N", "N", "N", "Al", "Al", "Al", "Al", "Al", "Al", "Al", "N", "N", "N", "N", "N", "N", "N", "Al", "Al", "Al", "Al", "Al", "Al", "Al", "N", "N", "N", "N", "N", "N", "N", "Al", "Al", "Al", "Al", "Al", "Al", "Al", "N", "N", "N", "N", "N", "N", "N", "Al", "Al", "Al", "Al", "Al", "Sc", "Sc", "Al", "Cu", "Cu", "Cu", "Sc", "Sc", "Sc", "Cu", "Cu", "Cu", "Sc", "Sc", "Sc", "Cu", "Cu", "Cu", "Sc", "Sc", "Sc", "Cu", "Cu", "Cu", "Sc", "Sc", "Sc", "Cu", "Cu", "Cu", "Sc", "Sc", "Sc"], "cartesian_positions_angstrom": [[-4.642, -2.674, -15.285], [-1.515, 6.263, -15.139], [-0.411, 0.88, -14.638], [-3.664, 4.583, -14.629], [-5.222, -0.111, -14.578], [-3.109, 1.789, -14.075], [-5.674, 2.742, -13.641], [-0.986, 3.523, -13.628], [-2.629, -0.922, -13.653], [-4.659, -2.689, -12.563], [-1.571, 6.257, -12.307], [-4.617, 0.912, -11.832], [-1.574, 0.931, -11.838], [-3.117, 3.537, -11.858], [-6.176, 0.104, -10.32], [-3.031, 5.295, -10.326], [-0.111, -0.017, -10.321], [-4.658, -2.69, -10.324], [-4.622, 2.678, -10.274], [-3.118, 0.039, -10.27], [-1.582, 2.66, -10.262], [-6.264, 1.877, -9.673], [-4.664, -0.917, -9.682], [-1.457, 4.482, -9.673], [-1.602, -0.981, -9.674], [-4.671, 4.496, -9.687], [-6.192, -3.578, -9.678], [-3.106, 1.794, -9.541], [-4.664, -0.898, -7.781], [-6.223, 1.818, -7.774], [-1.527, 4.48, -7.773], [-4.657, 4.487, -7.784], [-1.57, -0.919, -7.774], [-6.208, -3.591, -7.779], [-3.107, 1.793, -7.691], [-0.02, -0.002, -7.178], [-3.095, 5.364, -7.179], [-6.204, 0.017, -7.18], [-4.658, -2.69, -7.176], [-3.111, -0.018, -7.158], [-4.672, 2.703, -7.158], [-1.536, 2.694, -7.158], [-4.659, -2.69, -5.279], [-6.209, 0.006, -5.28], [-3.108, -0.008, -5.268], [-4.665, 2.695, -5.268], [-0.008, -0.001, -5.28], [-1.546, 2.692, -5.268], [-3.103, 5.373, -5.281], [-6.21, -3.589, -4.675], [-1.548, 4.485, -4.676], [-4.662, -0.897, -4.674], [-6.216, 1.796, -4.676], [-1.554, -0.902, -4.676], [-3.106, 1.793, -4.681], [-4.658, 4.485, -4.674], [-6.212, -3.586, -2.781], [-1.553, 4.483, -2.781], [-4.659, -0.897, -2.781], [-6.212, 1.793, -2.781], [-1.553, -0.897, -2.781], [-3.106, 1.793, -2.781], [-4.659, 4.483, -2.781], [-4.659, -2.69, -2.193], [-6.212, 0.0, -2.193], [-3.106, 0.0, -2.193], [-4.659, 2.69, -2.193], [0.0, 0.0, -2.193], [-1.553, 2.69, -2.193], [-3.106, 5.38, -2.193], [-4.659, -2.69, -0.294], [-6.212, 0.0, -0.294], [-3.106, 0.0, -0.294], [-4.659, 2.69, -0.294], [0.0, 0.0, -0.294], [-1.553, 2.69, -0.294], [-3.106, 5.38, -0.294], [-6.212, -3.586, 0.294], [-1.553, 4.483, 0.294], [-4.659, -0.897, 0.294], [-6.212, 1.793, 0.294], [-1.553, -0.897, 0.294], [-3.106, 1.793, 0.294], [-4.659, 4.483, 0.294], [-6.212, -3.586, 2.193], [-1.553, 4.483, 2.193], [-4.659, -0.897, 2.193], [-6.212, 1.793, 2.193], [-1.553, -0.897, 2.193], [-3.106, 1.793, 2.193], [-4.659, 4.483, 2.193], [-4.659, -2.69, 2.781], [-6.212, 0.0, 2.781], [-3.106, 0.0, 2.781], [-4.659, 2.69, 2.781], [0.0, 0.0, 2.781], [-1.553, 2.69, 2.781], [-3.106, 5.38, 2.781], [-4.651, -2.692, 4.674], [-6.211, -0.002, 4.677], [-3.105, -0.001, 4.677], [-4.658, 2.696, 4.674], [0.002, -0.003, 4.678], [-1.549, 2.695, 4.68], [-3.105, 5.374, 4.675], [-6.204, -3.584, 5.264], [-1.554, 4.49, 5.288], [-4.66, -0.902, 5.273], [-6.202, 1.79, 5.27], [-1.552, -0.907, 5.268], [-3.107, 1.798, 5.265], [-4.654, 4.485, 5.292], [-6.199, -3.587, 7.153], [-3.109, 1.8, 7.154], [-1.553, -0.914, 7.158], [-6.194, 1.79, 7.163], [-4.66, -0.906, 7.167], [-4.654, 4.488, 7.2], [-1.552, 4.496, 7.196], [-1.549, 8.059, 7.709], [-3.102, 0.0, 7.722], [-1.546, 2.686, 7.736], [-6.196, 0.003, 7.783], [-4.654, 2.696, 7.788], [-4.658, -2.69, 7.796], [-3.108, 5.379, 7.836], [-1.548, 8.042, 9.584], [-1.552, 2.608, 9.604], [-3.089, 0.005, 9.602], [-4.653, 2.657, 9.694], [-6.115, 0.049, 9.684], [-4.742, -2.652, 9.706], [-3.114, 5.433, 9.756], [-3.098, 1.775, 10.234], [-6.236, -3.656, 10.234], [-6.226, 1.818, 10.265], [-1.557, -0.842, 10.271], [-4.597, -0.865, 10.295], [-1.481, 4.445, 10.531], [-4.72, 4.487, 10.719], [-1.614, 0.97, 12.491], [-6.936, 2.899, 12.5], [-3.46, -0.938, 12.62], [-2.569, 3.299, 12.72], [-4.563, 1.542, 13.256], [-5.688, -2.534, 13.284], [-2.654, 6.172, 13.421], [-4.778, 4.327, 13.765], [-6.453, -0.123, 14.458], [-1.93, 0.628, 14.745], [-2.238, 3.444, 15.268], [-3.79, -1.09, 15.321], [-6.906, 2.738, 15.218], [-5.932, -2.722, 16.15], [-2.683, 6.335, 16.163], [-4.246, 1.622, 16.102], [-4.802, 4.346, 16.99], [-6.382, -0.058, 17.056], [-1.691, 0.845, 17.265], [-2.25, 3.556, 18.023], [-3.757, -1.006, 18.057], [-6.861, 2.551, 17.986], [-5.795, -2.766, 18.917], [-2.771, 6.148, 18.944], [-4.322, 1.703, 18.951], [-4.782, 4.371, 19.655], [-6.418, -0.06, 19.709], [-1.8, 0.684, 19.844], [-2.137, 3.426, 20.719], [-3.871, -1.006, 20.744], [-6.923, 2.664, 20.696]]}}, {"contact_face": "(110)", "contact_strains_percent": [6.9, -5.0], "area_angstrom2": 75.2, "formula": "Al81Cu28N81Sc31", "electron_barrier_eV": 2.82, "hole_barrier_eV": 2.78, "interface_energy_J_per_m2": 1.29, "rough_electron_barrier_at_the_opposite_face_eV": 1.81, "k_mesh": [4, 4, 1], "largest_force_eV_per_angstrom": 0.094, "relaxation_settled": true, "thickest_mixed_layer_angstrom": 2.1, "contact_atoms": 59, "contact_atoms_over_3.6_angstrom_from_the_semiconductors": 37, "structure_from_the_learned_potential": {"lattice_angstrom": [[-1.553, 8.069, 0.0], [-9.318, 0.0, 0.0], [2.848, -0.214, 36.367]], "species": ["Sc", "Sc", "Sc", "Sc", "Cu", "Sc", "Cu", "Cu", "Cu", "Cu", "Cu", "Cu", "Cu", "Sc", "Sc", "Sc", "Sc", "Sc", "Sc", "N", "N", "N", "N", "N", "N", "N", "N", "N", "Al", "Al", "Al", "Al", "Al", "Al", "Al", "Al", "Al", "N", "N", "N", "N", "N", "N", "N", "N", "N", "Al", "Al", "Al", "Al", "Al", "Al", "Al", "Al", "Al", "N", "N", "N", "N", "N", "N", "N", "N", "N", "Al", "Al", "Al", "Al", "Al", "Al", "Al", "Al", "Al", "N", "N", "N", "N", "N", "N", "N", "N", "N", "Al", "Al", "Al", "Al", "Al", "Al", "Al", "Al", "Al", "N", "N", "N", "N", "N", "N", "N", "N", "N", "Al", "Al", "Al", "Al", "Al", "Al", "Al", "Al", "Al", "N", "N", "N", "N", "N", "N", "N", "N", "N", "Al", "Al", "Al", "Al", "Al", "Al", "Al", "Al", "Al", "N", "N", "N", "N", "N", "N", "N", "N", "N", "Al", "Al", "Al", "Al", "Al", "Al", "Al", "Al", "Al", "N", "N", "N", "N", "N", "N", "N", "N", "N", "Al", "Al", "Al", "Al", "Al", "Al", "Al", "Al", "Al", "N", "N", "N", "N", "N", "N", "N", "N", "N", "Al", "Al", "Al", "Al", "Al", "Al", "Al", "Al", "Sc", "Cu", "Cu", "Cu", "Al", "Sc", "Sc", "Sc", "Cu", "Sc", "Cu", "Sc", "Sc", "Cu", "Sc", "Sc", "Sc", "Cu", "Cu", "Cu", "Cu", "Sc", "Sc", "Sc", "Sc", "Sc", "Cu", "Cu", "Cu", "Cu", "Cu", "Sc", "Sc", "Sc", "Sc", "Sc", "Cu", "Cu", "Cu", "Cu", "Cu"], "cartesian_positions_angstrom": [[-7.406, 3.698, -14.727], [-6.126, 6.772, -14.666], [-3.36, 2.051, -14.656], [-2.271, 5.157, -14.574], [-0.788, 2.774, -14.394], [-8.599, 0.497, -14.53], [-5.957, 1.136, -14.52], [-8.996, 5.918, -14.438], [-3.503, 7.667, -14.359], [-4.829, 4.287, -14.083], [-4.044, 0.573, -12.751], [-6.694, 5.114, -12.588], [-1.57, 6.692, -12.68], [-8.135, 7.358, -12.287], [-9.284, 4.112, -12.152], [-6.18, 2.586, -12.133], [-1.329, 0.927, -11.994], [-4.489, 6.278, -11.938], [-3.138, 3.546, -11.882], [-1.557, 2.696, -10.457], [-4.584, 8.003, -10.379], [-6.154, 5.431, -10.367], [-7.698, 2.73, -10.349], [-4.677, 2.68, -10.345], [-9.31, 5.368, -10.33], [-0.055, 0.045, -10.312], [-3.176, 5.303, -10.324], [-6.262, 0.012, -10.291], [-6.228, 7.204, -9.705], [-7.7, 4.532, -9.7], [-9.236, 1.834, -9.68], [-3.137, 1.717, -9.692], [-9.386, 7.177, -9.67], [-1.554, 4.514, -9.662], [-3.058, 7.126, -9.624], [-4.722, 4.452, -9.604], [-6.226, 1.758, -9.582], [-3.101, 1.78, -7.826], [-9.311, 1.813, -7.81], [-6.209, 7.181, -7.818], [-7.752, 4.5, -7.809], [-1.559, 4.475, -7.804], [-9.334, 7.173, -7.794], [-3.101, 7.154, -7.77], [-4.671, 4.471, -7.754], [-6.211, 1.791, -7.744], [-1.553, 2.684, -7.177], [-9.315, 5.379, -7.18], [-4.659, 8.059, -7.168], [-7.771, 8.054, -7.162], [-7.765, 2.713, -7.159], [-9.319, 0.011, -7.164], [-6.217, 5.392, -7.156], [-3.109, 5.366, -7.148], [-4.651, 2.678, -7.146], [-7.766, 8.063, -5.286], [-7.766, 2.695, -5.284], [-9.32, 5.377, -5.298], [-4.66, 8.068, -5.293], [-4.652, 2.684, -5.278], [-6.213, 5.384, -5.283], [-0.001, 0.005, -5.288], [-1.556, 2.687, -5.299], [-3.104, 5.375, -5.278], [-9.321, 7.17, -4.671], [-9.318, 1.796, -4.669], [-1.551, 4.48, -4.669], [-6.213, 7.174, -4.665], [-6.214, 1.79, -4.67], [-7.767, 4.487, -4.667], [-3.105, 7.173, -4.67], [-3.102, 1.789, -4.665], [-4.661, 4.482, -4.666], [-9.318, 7.173, -2.781], [-9.318, 1.793, -2.781], [-1.553, 4.483, -2.781], [-6.212, 7.173, -2.781], [-6.212, 1.793, -2.781], [-7.765, 4.483, -2.781], [-3.106, 7.173, -2.781], [-3.106, 1.793, -2.781], [-4.659, 4.483, -2.781], [-7.765, 8.069, -2.193], [-7.765, 2.69, -2.193], [-9.318, 5.38, -2.193], [-4.659, 8.069, -2.193], [-4.659, 2.69, -2.193], [-6.212, 5.38, -2.193], [0.0, 0.0, -2.193], [-1.553, 2.69, -2.193], [-3.106, 5.38, -2.193], [-7.765, 8.069, -0.294], [-7.765, 2.69, -0.294], [-9.318, 5.38, -0.294], [-4.659, 8.069, -0.294], [-4.659, 2.69, -0.294], [-6.212, 5.38, -0.294], [0.0, 0.0, -0.294], [-1.553, 2.69, -0.294], [-3.106, 5.38, -0.294], [-9.318, 7.173, 0.294], [-9.318, 1.793, 0.294], [-1.553, 4.483, 0.294], [-6.212, 7.173, 0.294], [-6.212, 1.793, 0.294], [-7.765, 4.483, 0.294], [-3.106, 7.173, 0.294], [-3.106, 1.793, 0.294], [-4.659, 4.483, 0.294], [-9.318, 7.173, 2.193], [-9.318, 1.793, 2.193], [-1.553, 4.483, 2.193], [-6.212, 7.173, 2.193], [-6.212, 1.793, 2.193], [-7.765, 4.483, 2.193], [-3.106, 7.173, 2.193], [-3.106, 1.793, 2.193], [-4.659, 4.483, 2.193], [-7.765, 8.069, 2.781], [-7.765, 2.69, 2.781], [-9.318, 5.38, 2.781], [-4.659, 8.069, 2.781], [-4.659, 2.69, 2.781], [-6.212, 5.38, 2.781], [0.0, 0.0, 2.781], [-1.553, 2.69, 2.781], [-3.106, 5.38, 2.781], [-7.769, 8.071, 4.686], [-7.757, 2.687, 4.69], [-9.318, 5.381, 4.689], [-4.659, 8.073, 4.689], [-4.664, 2.688, 4.688], [-6.21, 5.38, 4.697], [0.005, -0.006, 4.69], [-1.554, 2.697, 4.691], [-3.106, 5.379, 4.687], [-9.311, 7.17, 5.273], [-9.315, 1.792, 5.249], [-1.552, 4.493, 5.267], [-6.219, 7.18, 5.253], [-6.208, 1.787, 5.276], [-7.77, 4.48, 5.257], [-3.105, 7.172, 5.255], [-3.111, 1.8, 5.256], [-4.653, 4.479, 5.259], [-9.314, 1.793, 7.148], [-6.226, 7.181, 7.166], [-3.115, 1.807, 7.166], [-7.774, 4.477, 7.17], [-3.109, 7.18, 7.166], [-4.644, 4.477, 7.181], [-1.555, 4.508, 7.191], [-6.201, 1.775, 7.208], [-9.301, 7.163, 7.202], [-6.21, 5.38, 7.679], [-3.118, 0.01, 7.698], [-1.545, 2.695, 7.708], [-9.31, 0.007, 7.727], [-7.768, 2.679, 7.735], [-3.112, 5.402, 7.754], [-4.659, 2.694, 7.764], [-9.311, 5.371, 7.768], [-7.763, 8.056, 7.793], [-6.192, 5.387, 9.564], [-1.601, 2.725, 9.582], [-3.144, 0.02, 9.601], [-10.85, 8.017, 9.605], [-7.701, 2.707, 9.621], [-3.135, 5.448, 9.724], [-4.661, 2.706, 9.74], [-9.302, 5.322, 9.75], [-7.766, 8.022, 9.805], [-3.116, 7.274, 10.199], [-7.669, 4.462, 10.209], [-3.083, 1.805, 10.194], [-1.608, 4.468, 10.239], [-6.153, 7.116, 10.255], [-4.692, 4.53, 10.276], [-6.224, 1.796, 10.288], [-9.389, 7.116, 10.317], [-9.319, 1.8, 10.554], [-6.253, 5.275, 12.315], [-2.029, 3.229, 12.344], [-7.272, 2.649, 12.572], [-2.237, 0.627, 12.626], [-7.77, 7.961, 12.662], [-3.331, 5.661, 12.703], [-4.659, 2.756, 12.674], [-10.489, 7.552, 12.737], [-9.143, 4.913, 12.76], [-9.517, 1.959, 13.344], [-6.59, 4.168, 14.799], [-5.402, 7.329, 14.761], [-1.22, 0.065, 14.884], [-2.469, 2.619, 14.914], [-7.818, 0.954, 15.012], [-1.328, 5.884, 15.183], [-8.013, 6.48, 15.02], [-5.202, 1.628, 15.097], [-3.98, 4.962, 15.238], [-9.172, 3.517, 15.258], [-4.654, 3.269, 17.223], [-8.548, 4.995, 17.32], [-3.401, 6.677, 17.255], [-5.812, 0.015, 17.258], [-0.592, 1.692, 17.231], [-3.258, 0.929, 17.104], [-7.291, 2.506, 17.253], [-1.99, 4.137, 17.264], [-5.906, 5.71, 17.138], [-10.035, 7.407, 17.357], [-6.656, 4.105, 19.567], [-1.357, 5.675, 19.502], [-5.406, 7.292, 19.585], [-7.848, 0.869, 19.555], [-2.606, 2.462, 19.496], [-5.237, 1.678, 19.462], [-9.243, 3.269, 19.366], [-3.984, 4.921, 19.315], [-8.04, 6.59, 19.637], [-1.183, 0.118, 19.538]]}, "structure_relaxed_in_r2scan": {"lattice_angstrom": [[-1.553, 8.069, 0.0], [-9.318, 0.0, 0.0], [2.836, -0.343, 36.412]], "species": ["Sc", "Sc", "Sc", "Sc", "Cu", "Sc", "Cu", "Cu", "Cu", "Cu", "Cu", "Cu", "Cu", "Sc", "Sc", "Sc", "Sc", "Sc", "Sc", "N", "N", "N", "N", "N", "N", "N", "N", "N", "Al", "Al", "Al", "Al", "Al", "Al", "Al", "Al", "Al", "N", "N", "N", "N", "N", "N", "N", "N", "N", "Al", "Al", "Al", "Al", "Al", "Al", "Al", "Al", "Al", "N", "N", "N", "N", "N", "N", "N", "N", "N", "Al", "Al", "Al", "Al", "Al", "Al", "Al", "Al", "Al", "N", "N", "N", "N", "N", "N", "N", "N", "N", "Al", "Al", "Al", "Al", "Al", "Al", "Al", "Al", "Al", "N", "N", "N", "N", "N", "N", "N", "N", "N", "Al", "Al", "Al", "Al", "Al", "Al", "Al", "Al", "Al", "N", "N", "N", "N", "N", "N", "N", "N", "N", "Al", "Al", "Al", "Al", "Al", "Al", "Al", "Al", "Al", "N", "N", "N", "N", "N", "N", "N", "N", "N", "Al", "Al", "Al", "Al", "Al", "Al", "Al", "Al", "Al", "N", "N", "N", "N", "N", "N", "N", "N", "N", "Al", "Al", "Al", "Al", "Al", "Al", "Al", "Al", "Al", "N", "N", "N", "N", "N", "N", "N", "N", "N", "Al", "Al", "Al", "Al", "Al", "Al", "Al", "Al", "Sc", "Cu", "Cu", "Cu", "Al", "Sc", "Sc", "Sc", "Cu", "Sc", "Cu", "Sc", "Sc", "Cu", "Sc", "Sc", "Sc", "Cu", "Cu", "Cu", "Cu", "Sc", "Sc", "Sc", "Sc", "Sc", "Cu", "Cu", "Cu", "Cu", "Cu", "Sc", "Sc", "Sc", "Sc", "Sc", "Cu", "Cu", "Cu", "Cu", "Cu"], "cartesian_positions_angstrom": [[-7.48, 3.664, -14.719], [-6.185, 6.841, -14.654], [-3.377, 2.04, -14.617], [-2.276, 5.152, -14.578], [-0.808, 2.769, -14.286], [-8.625, 0.473, -14.557], [-5.986, 1.23, -14.419], [-8.981, 5.972, -14.388], [-3.524, 7.67, -14.341], [-4.856, 4.316, -14.02], [-4.031, 0.65, -12.666], [-6.824, 5.192, -12.674], [-1.612, 6.685, -12.693], [-8.14, 7.499, -12.284], [-9.328, 4.242, -12.151], [-6.17, 2.701, -12.095], [-1.33, 0.971, -12.063], [-4.526, 6.287, -11.997], [-3.103, 3.558, -11.897], [-1.554, 2.706, -10.418], [-4.597, 8.002, -10.341], [-6.154, 5.419, -10.282], [-7.687, 2.728, -10.288], [-4.68, 2.697, -10.286], [-9.312, 5.36, -10.255], [-0.045, 0.047, -10.262], [-3.172, 5.309, -10.265], [-6.261, 0.007, -10.246], [-6.226, 7.192, -9.702], [-7.698, 4.526, -9.685], [-9.243, 1.834, -9.69], [-3.131, 1.721, -9.709], [-9.389, 7.171, -9.665], [-1.561, 4.51, -9.642], [-3.064, 7.133, -9.64], [-4.71, 4.465, -9.585], [-6.22, 1.76, -9.57], [-3.099, 1.78, -7.806], [-9.311, 1.817, -7.783], [-6.208, 7.186, -7.78], [-7.751, 4.496, -7.766], [-1.56, 4.475, -7.763], [-9.333, 7.175, -7.76], [-3.104, 7.158, -7.752], [-4.668, 4.472, -7.712], [-6.208, 1.79, -7.713], [-1.553, 2.683, -7.181], [-9.313, 5.38, -7.183], [-4.657, 8.061, -7.175], [-7.77, 8.054, -7.166], [-7.765, 2.711, -7.162], [-9.322, 0.014, -7.179], [-6.216, 5.395, -7.16], [-3.109, 5.372, -7.152], [-4.646, 2.678, -7.152], [-7.766, 8.065, -5.269], [-7.767, 2.694, -5.266], [-9.32, 5.38, -5.28], [-4.66, 8.07, -5.275], [-4.65, 2.684, -5.262], [-6.213, 5.385, -5.264], [-0.0, 0.006, -5.275], [-1.556, 2.689, -5.282], [-3.102, 5.378, -5.262], [-9.321, 7.172, -4.681], [-9.319, 1.796, -4.679], [-1.55, 4.482, -4.678], [-6.213, 7.174, -4.675], [-6.212, 1.791, -4.68], [-7.767, 4.488, -4.678], [-3.105, 7.174, -4.681], [-3.102, 1.789, -4.673], [-4.66, 4.483, -4.678], [-9.318, 7.173, -2.781], [-9.318, 1.793, -2.781], [-1.553, 4.483, -2.781], [-6.212, 7.173, -2.781], [-6.212, 1.793, -2.781], [-7.765, 4.483, -2.781], [-3.106, 7.173, -2.781], [-3.106, 1.793, -2.781], [-4.659, 4.483, -2.781], [-7.765, 8.069, -2.193], [-7.765, 2.69, -2.193], [-9.318, 5.38, -2.193], [-4.659, 8.069, -2.193], [-4.659, 2.69, -2.193], [-6.212, 5.38, -2.193], [0.0, 0.0, -2.193], [-1.553, 2.69, -2.193], [-3.106, 5.38, -2.193], [-7.765, 8.069, -0.294], [-7.765, 2.69, -0.294], [-9.318, 5.38, -0.294], [-4.659, 8.069, -0.294], [-4.659, 2.69, -0.294], [-6.212, 5.38, -0.294], [0.0, 0.0, -0.294], [-1.553, 2.69, -0.294], [-3.106, 5.38, -0.294], [-9.318, 7.173, 0.294], [-9.318, 1.793, 0.294], [-1.553, 4.483, 0.294], [-6.212, 7.173, 0.294], [-6.212, 1.793, 0.294], [-7.765, 4.483, 0.294], [-3.106, 7.173, 0.294], [-3.106, 1.793, 0.294], [-4.659, 4.483, 0.294], [-9.318, 7.173, 2.193], [-9.318, 1.793, 2.193], [-1.553, 4.483, 2.193], [-6.212, 7.173, 2.193], [-6.212, 1.793, 2.193], [-7.765, 4.483, 2.193], [-3.106, 7.173, 2.193], [-3.106, 1.793, 2.193], [-4.659, 4.483, 2.193], [-7.765, 8.069, 2.781], [-7.765, 2.69, 2.781], [-9.318, 5.38, 2.781], [-4.659, 8.069, 2.781], [-4.659, 2.69, 2.781], [-6.212, 5.38, 2.781], [0.0, 0.0, 2.781], [-1.553, 2.69, 2.781], [-3.106, 5.38, 2.781], [-7.77, 8.072, 4.674], [-7.758, 2.686, 4.676], [-9.318, 5.381, 4.676], [-4.659, 8.071, 4.676], [-4.663, 2.69, 4.675], [-6.211, 5.38, 4.682], [0.004, -0.004, 4.68], [-1.555, 2.695, 4.679], [-3.105, 5.378, 4.674], [-9.311, 7.169, 5.286], [-9.315, 1.794, 5.265], [-1.552, 4.492, 5.28], [-6.22, 7.18, 5.267], [-6.208, 1.788, 5.288], [-7.77, 4.48, 5.269], [-3.106, 7.171, 5.27], [-3.112, 1.798, 5.269], [-4.652, 4.48, 5.273], [-9.314, 1.794, 7.15], [-6.227, 7.18, 7.159], [-3.116, 1.803, 7.16], [-7.775, 4.479, 7.161], [-3.11, 7.179, 7.164], [-4.641, 4.477, 7.174], [-1.556, 4.504, 7.183], [-6.204, 1.779, 7.197], [-9.302, 7.164, 7.193], [-6.209, 5.378, 7.704], [-3.12, 0.007, 7.729], [-1.55, 2.693, 7.736], [-9.309, 0.006, 7.753], [-7.766, 2.685, 7.763], [-3.108, 5.4, 7.786], [-4.66, 2.693, 7.791], [-9.314, 5.37, 7.797], [-7.764, 8.06, 7.819], [-6.186, 5.384, 9.561], [-1.611, 2.718, 9.591], [-3.144, 0.014, 9.612], [-10.851, 8.017, 9.614], [-7.697, 2.716, 9.63], [-3.125, 5.442, 9.726], [-4.662, 2.707, 9.728], [-9.304, 5.326, 9.731], [-7.765, 8.033, 9.779], [-3.114, 7.272, 10.229], [-7.666, 4.479, 10.259], [-3.094, 1.799, 10.243], [-1.599, 4.461, 10.295], [-6.168, 7.106, 10.292], [-4.686, 4.524, 10.307], [-6.218, 1.799, 10.333], [-9.373, 7.116, 10.351], [-9.319, 1.811, 10.558], [-6.261, 5.286, 12.4], [-2.011, 3.298, 12.453], [-7.276, 2.633, 12.62], [-2.272, 0.65, 12.675], [-7.748, 7.968, 12.707], [-3.365, 5.688, 12.761], [-4.65, 2.792, 12.745], [-10.492, 7.555, 12.762], [-9.087, 4.951, 12.811], [-9.522, 1.958, 13.367], [-6.604, 4.114, 14.901], [-5.424, 7.299, 14.851], [-1.23, -0.0, 14.874], [-2.502, 2.546, 15.022], [-7.846, 0.916, 15.069], [-1.354, 5.819, 15.224], [-8.026, 6.44, 15.084], [-5.225, 1.617, 15.177], [-4.003, 4.912, 15.266], [-9.208, 3.479, 15.297], [-4.646, 3.246, 17.305], [-8.598, 4.929, 17.377], [-3.418, 6.603, 17.291], [-5.849, -0.025, 17.32], [-0.605, 1.629, 17.288], [-3.288, 0.887, 17.212], [-7.275, 2.483, 17.305], [-1.978, 4.098, 17.327], [-5.951, 5.68, 17.175], [-10.046, 7.352, 17.436], [-6.639, 4.151, 19.594], [-1.356, 5.707, 19.576], [-5.385, 7.352, 19.611], [-7.841, 0.904, 19.611], [-2.582, 2.5, 19.59], [-5.245, 1.662, 19.459], [-9.26, 3.246, 19.41], [-3.986, 4.923, 19.403], [-8.055, 6.58, 19.663], [-1.168, 0.084, 19.542]]}}], "notes_on_the_results": {"notes": ["in all of its cells the two crystals have mixed, so the interface isn't abrupt: the barrier there is that of the mixed layer found, and not of the contact's own crystal and face, and the interface energy includes the heat of that reaction, as far as this thin cell and short search let it go", "the search could add or remove atoms at the chemical potentials given, as if from a reservoir, and the interface energy includes what that gained; had the two crystals been their only source, with pure elements left over, the same cells would give 1.45 J/m², or less if those elements reacted in turn"]}, "run_times": ["structure search with the learned potential PET-MAD, 4 runs (171 to 221 atoms): 864 to 1,166 s each on 16 vCPUs (AMD EPYC).", "r²SCAN relaxation in our DFT code, 4 runs (171 to 221 atoms): 228 to 472 s each on 16 vCPUs (AMD EPYC, Intel Xeon).", "r²SCAN single point in our DFT code (214 atoms): 1,341 s on 16 vCPUs (AMD EPYC).", "r²SCAN single point in our DFT code, 3 runs (171 to 221 atoms): 340 to 459 s each on 16 vCPUs (AMD EPYC)."]}